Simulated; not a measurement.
{"formula": "Mn3Fe2Cr(PO4)6", "space_group": "P1", "property": "effective masses", "method": {"name": "r²SCAN+U without spin–orbit coupling or phonons, as the bare bands' conductivity masses, averaged over each edge's carriers at 300 K", "program": "The DFT code and BoltzTraP2 26.3.1"}, "notes": ["A carrier's mass is the harmonic mean over directions.", "The distance to the next band is the least at one k-point, among the states within 0.1 eV of the edge.", "A density-of-states mass is that of one band with both spins which would hold as many carriers.", "The moments are held in their order, which a real crystal may have lost at 300 K. Another order, even of nearly the same energy, can halve or double a heavy mass.", "Values are capped at 50 mₑ. A heavier mass is only rough, and the interpolation's noise can make it far too light.", "These masses can depend strongly on the U, and with the same U two codes differed by a quarter in one of our tests. Real carriers in such a crystal may hop as small polarons, which are left out.", "Coordinates of k are in the reciprocal axes of the conventional cell.", "The remaining notes are on the crystal's structure and ground state.", "In our tests on oxides, the gap in r²SCAN with a U missed measured ones by 0.5 eV on average, and was about as often too wide as too narrow.", "r²SCAN+U can choose the wrong magnetic order, or give one to a crystal that really has none.", "With a U, an order of the d orbitals can distort a crystal far more than it really does."], "caution": "Some of these results are doubtful; see the notes after them.", "values": {"electron_mass_mₑ": 1.4, "electron_masses_by_direction_mₑ": {"at 15° from [110]": 0.87, "at 17° from [1−10]": 1.0, "normal to the ab plane": "over 50"}, "electron_density_of_states_mass_mₑ": 1.7, "effective_density_of_conduction_states_at_300_K_per_cm3": 5.6e+19, "conduction_bottom_at": "zone-boundary point k = (0, 0, 0.5)", "distance_to_the_next_conduction_band_of_its_spin_eV": 0.26, "distance_to_the_conduction_bottom_of_the_other_spin_eV": 1.51, "hole_mass_mₑ": "over 50", "hole_masses_by_direction_mₑ": {"at 14° from c": "over 50", "at 17° from b": "over 50", "at 7° from the normal to the bc plane": "over 50"}, "hole_density_of_states_mass_mₑ": 16, "effective_density_of_valence_states_at_300_K_per_cm3": 1.7e+21, "valence_top_at": "zone-boundary point k = (0.5, −0.5, 0)", "distance_to_the_next_valence_band_of_its_spin_eV": 0.4, "distance_to_the_valence_top_of_the_other_spin_eV": 0.09}, "structure": {"cell": {"a": 8.208, "b": 8.438, "c": 8.467, "alpha": 60.32, "beta": 61.37, "gamma": 89.93}, "sites": [["Mn", "1a", 0, 0, 0], ["Mn", "1a", 0.2277, 0.7914, 0.4145], ["Mn", "1a", 0.506, 0.5053, 0.9862], ["Fe", "1a", 0.3594, 0.6472, 0.7044], ["Fe", "1a", 0.8661, 0.1514, 0.6975], ["Cr", "1a", 0.7184, 0.2861, 0.4235], ["P", "1a", 0.115, 0.6009, 0.2121], ["P", "1a", 0.3209, 0.1155, 0.4805], ["P", "1a", 0.4102, 0.1913, 0.9108], ["P", "1a", 0.6174, 0.69, 0.1967], ["P", "1a", 0.8155, 0.8893, 0.5098], ["P", "1a", 0.9015, 0.3897, 0.9239], ["O", "1a", 0.0522, 0.7621, 0.0907], ["O", "1a", 0.1026, 0.5406, 0.7599], ["O", "1a", 0.1144, 0.1065, 0.6402], ["O", "1a", 0.1772, 0.6323, 0.338], ["O", "1a", 0.2456, 0.156, 0.8847], ["O", "1a", 0.275, 0.5814, 0.0309], ["O", "1a", 0.3089, 0.9152, 0.5183], ["O", "1a", 0.3737, 0.273, 0.2533], ["O", "1a", 0.3861, 0.0378, 0.1175], ["O", "1a", 0.4224, 0.3916, 0.878], ["O", "1a", 0.4592, 0.7106, 0.3756], ["O", "1a", 0.4649, 0.1496, 0.5305], ["O", "1a", 0.5491, 0.653, 0.0756], ["O", "1a", 0.6123, 0.7287, 0.693], ["O", "1a", 0.615, 0.2189, 0.7243], ["O", "1a", 0.69, 0.5364, 0.3072], ["O", "1a", 0.7473, 0.4661, 0.881], ["O", "1a", 0.7807, 0.8898, 0.0098], ["O", "1a", 0.7984, 0.0522, 0.5518], ["O", "1a", 0.8362, 0.948, 0.3013], ["O", "1a", 0.8476, 0.3127, 0.1504], ["O", "1a", 0.912, 0.2268, 0.8801], ["O", "1a", 0.9558, 0.3999, 0.3885], ["O", "1a", 0.9788, 0.8254, 0.5324]], "relaxed_in": "r²SCAN+U (U = 1.7 eV on Mn, 2.5 eV on Fe and 1 eV on Cr)", "starting_structure": "a calculated one from the Materials Project"}, "ground_state": {"method": "r²SCAN+U", "program": "dft", "energy_above_hull_meV_per_atom": 73, "magnetic_order": "ferrimagnetic", "kind_of_order_is_decided_in_this_method": false}, "notes_on_the_results": {"notes": ["Electrons, whose edge lies at the zone-boundary point k = (0, 0, 0.5): 0.87 mₑ at 15° from [110], 1.02 at 17° from [1−10] and 110 normal to the ab plane, with a harmonic mean of 1.40. Their density-of-states mass, that of one band with both spins which would hold as many carriers as all their valleys do, is 1.72 mₑ. At the edge's own wavevector, the next band of its spin lies 0.38 eV higher. Among the states within 0.1 eV of the edge, that vertical distance falls to about 0.26 eV. The other spin's edge lies about 1.51 eV higher.", "Holes, whose edge lies at the zone-boundary point k = (0.5, −0.5, 0): 190 mₑ at 14° from c, 420 at 17° from b and 1000 at 7° from the normal to the bc plane, with a harmonic mean of 340. Their density-of-states mass, that of one band with both spins which would hold as many carriers as all their valleys do, is 16.3 mₑ. At the edge's own wavevector, the next band of its spin lies 1.34 eV lower. Among the states within 0.1 eV of the edge, that vertical distance falls to about 0.40 eV. The other spin's edge lies about 0.09 eV lower.", "The gap of these bands, 0.45 eV, is well under HSE06's, 1.15, but HSE06 can overstate the gaps of such compounds, so either may be the nearer.", "The real crystal may be a metal, without these band edges.", "The remaining notes are on the crystal's structure and ground state.", "The crystal's relaxation began in space group R3 with 36 atoms in the primitive cell, and didn't keep that symmetry.", "The magnetic order is undecided, since the lowest states are too close to rank with confidence.", "The gap depends on the order: in r²SCAN+U and on the same k-points, another state, with opposed spins and no net moment, has a gap that is 0.17 eV wider."], "on_the_method": {"known_error": "We have no test on magnets or on bands as narrow as its holes', whose masses depend strongly on the functional and the U, and whose real carriers often hop as small polarons."}}, "run_times": {"this_property": ["r²SCAN+U single point with band energies, 7 runs (36 atoms, 180 k-points, spin-polarised): from 3.1 min (bands at 63 k-points) to 13 min (bands at 160 k-points) on 16 vCPUs, summing to 42 min.", "BoltzTraP2, band interpolation and Boltzmann transport (36 atoms, 8 bands, 591 irreducible k-points): 6 s on 4 vCPUs (Intel Xeon).", "Together these used 11 vCPU-hours."]}}